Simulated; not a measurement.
{"formula": "Cs3HgF6", "space_group": "P2_1/c", "property": "relaxed structure and formation energy", "method": {"name": "r²SCAN", "program": "dft", "known_error": "On oxides and halides in our tests, it missed measured formation enthalpies by 0.07 eV per atom and volumes by 1% on average. Its competing phases and elements may have used any of our builds. Put on one zero, their energies agreed within 0.13 meV per atom in nine of ten, but about one magnetic run in fifty ended in another state."}, "notes": ["A learned potential took the relaxation's first steps, and DFT finished it. No distortion of lower symmetry was looked for, except any that an order of spins or orbitals brings, so the crystal may be unstable against one.", "The values with spin–orbit coupling rest on a further run, with no atom moved and the spins started along c. All the others leave it out.", "The hull is built from a list of measured and predicted phases of these elements, in the same method. Most of those were relaxed by a learned potential and then loosely by DFT, which in a few left the potential's cell as it was.", "A label such as Cs1 counts that element's sites, in the structure's order.", "The formation energy is relative to bcc Cs, solid Hg and F₂ molecules.", "Our list of phases has no other structure of this formula, so none was compared.", "Its gap is called direct or indirect in the zone of the magnetic cell, which is twice as large as the crystal's primitive cell and folds its bands.", "r²SCAN can choose the wrong magnetic order, or give one to a crystal that really has none."], "caution": "Some of these results are doubtful; see the notes after them.", "values": {"formation_energy_eV_per_atom": -2.325, "energy_above_hull_meV_per_atom": 14, "cohesive_energy_eV_per_atom": 3.1, "band_gap_eV": 0.37, "gap_is_direct": true, "least_direct_gap_eV": 0.37, "density_g_per_cm3": 5.04, "volume_Å3_per_atom": 23.48, "magnetic_order": "antiferromagnetic", "kind_of_order_is_decided_in_this_method": true, "net_moment_μB_per_formula_unit": 0.0, "formation_energy_with_spin_orbit_eV_per_atom": -2.33, "band_gap_with_spin_orbit_eV": 0.39, "dimensions_of_bonding": 3, "is_polar": false, "nearest_neighbours_Å": {"Hg–F": 2.09, "Cs–F": 2.84}, "neighbours": {"Cs1": "6 F (2 at 2.84, 2 at 2.90 and 2 at 2.91 Å) [CsF₆ octahedron, angles 80 to 100°]", "Cs2": "8 F at 2.89 to 3.75 Å [2 more F at 3.99 to 4.06 Å]", "Hg": "6 F (2 at 2.09, 2 at 2.12 and 2 at 2.35 Å)", "F1": "1 Hg at 2.09 Å and 3 Cs (1 at 2.91, 1 at 3.05 and 1 at 3.10 Å)", "F2": "1 Hg at 2.12 Å and 4 Cs at 2.90 to 3.59 Å", "F3": "1 Hg at 2.35 Å and 4 Cs (3 at 2.84 to 2.99 and 1 at 3.75 Å)"}, "lowest_mixture_of_other_formulas": [{"formula": "Cs2HgF5", "space_group": "Pnma", "share_of_atoms": 0.8, "formation_energy_eV_per_atom": -2.209, "structure_is_by_analogy": true}, {"formula": "CsF", "space_group": "Fm-3m", "share_of_atoms": 0.2, "formation_energy_eV_per_atom": -2.856, "structure_is_from": "the Materials Project"}], "energy_above_that_mixture_meV_per_atom": 14}, "structure": {"cell": {"a": 6.963, "b": 7.061, "c": 11.722, "beta": 125.43}, "sites": [["Cs", "2a", 0, 0, 0], ["Cs", "4e", 0.2694, 0.0318, 0.7517], ["Hg", "2d", 0.5, 0, 0.5], ["F", "4e", 0.2027, 0.0469, 0.2959], ["F", "4e", 0.3026, 0.6906, 0.0339], ["F", "4e", 0.3759, 0.2501, 0.0756]], "relaxed_in": "r²SCAN", "before_relaxation": {"source": "a calculated one from the Alexandria database", "space_group": "P2_1/c", "cell": {"a": 6.955, "b": 7.135, "c": 12.018, "beta": 124.74}, "sites": [["Cs", "2a", 0, 0, 0], ["Cs", "4e", 0.2625, 0.0421, 0.7499], ["Hg", "2d", 0.5, 0, 0.5], ["F", "4e", 0.1957, 0.0401, 0.2855], ["F", "4e", 0.2863, 0.6806, 0.0414], ["F", "4e", 0.3823, 0.2457, 0.058]]}}, "notes_on_the_results": {"notes": ["Spin–orbit coupling changes the gap by at most a third, and on average narrows the direct gaps by under a third of the least one, so the bands are taken not to be inverted by it. Its band edges weren't searched for again with spin–orbit coupling, so its gap with that may be too wide.", "In r²SCAN, a gap as narrow as this crystal's is often half the real one, or less."]}, "run_times": {"relaxation_and_ground_state": ["The learned potential PET-MAD, first guess at the structure, which DFT may not use (20 atoms): 12 s on 4 vCPUs (AMD EPYC).", "r²SCAN single point, 2 runs (20 atoms): 19 s (36 k-points, light settings) and 24 s (24 k-points, spin-polarised) on 4 vCPUs (Intel Xeon).", "r²SCAN single point, 16 runs (spin-polarised): from 6 s (20 atoms, 36 k-points, light settings) to 26 s (40 atoms, 50 k-points) on 16 vCPUs, summing to 3.4 min.", "r²SCAN relaxation (20 atoms, 96 k-points, spin-polarised, 12 steps): 48 s on 16 vCPUs (AMD EPYC).", "r²SCAN single point with band energies, 4 runs (40 atoms, spin-polarised): from 28 s (18 k-points, bands at 13 k-points) to 93 s (50 k-points, bands at 72 k-points) on 16 vCPUs, summing to 4.1 min.", "r²SCAN+SOC single point with band energies (40 atoms, 18 k-points, bands at 13 k-points): 73 s on 16 vCPUs (AMD EPYC).", "Together these used 2.6 vCPU-hours."]}}